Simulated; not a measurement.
{"formula": "YSc2In", "space_group": "P4/mmm", "property": "Bader charges", "method": {"name": "r²SCAN, with Bader's analysis of the density", "program": "our DFT code", "known_error": "In our tests on over 100 crystals, our DFT code's and VASP's mean charges of an element differed by 0.01 e in the median, and by about 0.3 e at most, in perchlorates, where our DFT code's match a calculation with all the electrons."}, "notes": ["A Bader charge is not an oxidation state: in a salt it's usually smaller, and in an alloy it also counts how the atoms share the space.", "Our own script averages the atoms' charges, and gives any maximum of the density on a bond between two like atoms of a non-metal or metalloid to those atoms.", "Electrons between the atoms, as in an electride, count as an atom's unless the density has a maximum there.", "The remaining notes are on the crystal's structure and ground state.", "r²SCAN can give a metal moments that are too large, or that the real one lacks, and can choose the wrong order."], "structure": {"cell": {"a": 4.639, "c": 4.68}, "sites": [["Y", "1a", 0, 0, 0], ["Sc", "2e", 0, 0.5, 0.5], ["In", "1c", 0.5, 0.5, 0]], "relaxed_in": "r²SCAN", "starting_structure": "a calculated one from the Alexandria database"}, "values": {"mean_charges_e": {"Y": 1.03, "Sc": 0.67, "In": -2.36}, "mean_basin_volumes_Å3": {"Y": 20.5, "Sc": 19.2, "In": 41.8}}, "ground_state": {"method": "r²SCAN", "program": "our DFT code", "energy_above_hull_meV_per_atom": 42, "magnetic_order": "ferromagnetic"}, "run_times": {"this_property": ["Our DFT code, r²SCAN single point with Bader charges (4 atoms, 2,000 k-points, spin-polarised): 72 s on 4 vCPUs (AMD EPYC)."]}}